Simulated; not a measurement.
{"material": "amorphous Ge₉Se₈₀S₁₁", "family": "selector and phase-change alloys", "design": {"base": "Se", "second": "S", "second_percent": 11, "third": "Ge", "third_percent": 9, "fourth": null, "fourth_percent": 0}, "nominal_atomic_percent": {"Ge": 9.0, "S": 11.0, "Se": 80.0}, "method": "One cell of this glass, which learned potentials quenched from the melt and DFT then relaxed. One cell's values scatter about the glass's. The melts were cooled under a load, which was chosen to bring six trial glasses near their measured densities. So fast a quench leaves more disorder than a real glass has, and the composition may really crystallise or unmix. VASP then calculated the cells in r²SCAN+rVV10 at one k-point, without spin. A cell counts as relaxed if no force is over 0.15 eV/Å. A learned potential proposes how the ions follow a strain or a field, and directions in which it slides are pinned. That can leave one cell's modulus a fifth too high. The moduli are Voigt's averages, an upper bound. Neighbours are counted within 0.4 Å of the sum of their covalent radii but not across four-membered rings, and their means are over the atoms. The mean bond length averages each kind of bond's median. The formation energy is from the elements' crystals and molecules, whose runs had their own cutoff and k-meshes, with no correction. The electrons' responses are plain r²SCAN's. The spectrum is of independent electrons on a finer mesh, with the empty bands raised by HSE06's shift. Tauc's line is fitted where α is 100,000 to 400,000 per cm. The index is at 1550 nm, from that spectrum alone. The index leaves out the defects' absorption, below the Tauc gap or under 0.25 eV in r²SCAN. A nearly gapless cell's index can be a fifth from the others'.", "check_against_measurements": {"summary": "Against measurements on chalcogenide films and glasses, this method's mean error, and its root-mean-square error in a change, were: density 3% low and 4% (32 cases, and 1 with no value); Young's modulus 14% low and 20% (32 cases); index 7% high and 11% (18 cases); dielectric constant κ 4% high and 24% (8 cases, and 2 with no value); Tauc gap 22% low and 29% (27 cases). Over amorphous materials of all sorts, they were 1% high and 2% for 50 bond lengths, and 1% high and 13% for 53 coordination numbers. Between like materials the Tauc gap did no better than predicting no change. There were too few cases to judge dielectric constant κ. No formation energy or thermal conductivity was compared.", "properties": {"density": {"bar": "met", "least_change_taken_as_resolved": "10%"}, "Young's modulus": {"bar": "missed, with an error in a change of 20%, against a bar of 13% and 44% for predicting no change", "least_change_taken_as_resolved": "22%"}, "refractive index": {"bar": "missed, with an error in a change of 11%, against a bar of 3.5% and 22% for predicting no change", "least_change_taken_as_resolved": "13%"}, "mean bond length": {"bar": "missed, with an error in a change of 2.7% among films, against a bar of 2% and 22% for predicting no change", "least_change_taken_as_resolved": "4%"}, "mean coordination number": {"bar": "missed, with an error in a change of 13% (15% among films), against a bar of 10% and 69% for predicting no change", "least_change_taken_as_resolved": "17%"}}, "failed": {"Tauc gap, between like materials": "an error in a change of 29%, against a bar of 9% and 24% for predicting no change"}}, "atoms_in_the_cell": {"Ge": 9, "S": 11, "Se": 80}, "density_g_per_cm3": 3.989, "youngs_modulus_gpa": 12.479, "mean_coordination": 2.2, "mean_bond_length_angstrom": 2.336, "formation_energy_ev_per_atom": 0.017, "bulk_modulus_gpa": 11.389, "shear_modulus_gpa": 4.736, "failures": [], "structure_from_the_learned_potential": {"cubic_cell_side_angstrom": 14.59, "positions_angstrom": {"Ge": [[0.928, 5.291, 1.996], [13.496, 8.349, 11.871], [3.712, 11.415, 3.544], [0.999, 10.379, 5.591], [5.974, 13.669, 4.78], [6.373, 4.418, 5.748], [2.547, 2.768, 3.636], [4.866, 5.556, 8.151], [14.254, 8.094, 0.449]], "S": [[3.065, 7.682, 6.272], [8.543, 1.585, 11.331], [6.342, 6.302, 13.524], [9.585, 12.56, 5.104], [12.851, 4.025, 10.467], [3.098, 14.406, 14.39], [6.617, 11.538, 5.069], [3.957, 13.618, 3.826], [1.553, 10.938, 3.465], [14.226, 7.07, 2.399], [9.503, 14.389, 4.284]], "Se": [[1.575, 2.069, 1.548], [0.825, 12.035, 8.904], [12.625, 9.823, 0.455], [12.148, 0.786, 10.99], [13.499, 6.549, 13.381], [14.221, 3.392, 1.418], [5.948, 9.963, 12.713], [4.461, 3.589, 6.897], [7.62, 1.266, 13.269], [12.3, 9.958, 9.267], [5.952, 0.542, 6.638], [9.081, 7.088, 3.687], [5.893, 12.375, 0.692], [13.005, 0.898, 8.63], [1.933, 4.996, 4.097], [10.828, 4.662, 11.051], [10.157, 2.666, 1.83], [0.597, 0.57, 8.88], [3.073, 7.085, 8.446], [11.322, 4.683, 2.155], [7.81, 10.841, 8.788], [10.185, 13.016, 0.579], [7.538, 0.001, 3.209], [6.751, 4.525, 0.102], [4.9, 2.42, 3.217], [10.024, 10.866, 12.022], [4.783, 10.533, 1.59], [5.388, 8.812, 10.799], [9.362, 5.086, 9.258], [9.932, 6.415, 1.507], [12.141, 6.417, 5.202], [7.889, 14.447, 10.008], [3.479, 5.261, 11.264], [0.951, 7.974, 5.81], [14.485, 4.606, 7.412], [9.195, 12.763, 13.028], [4.597, 13.087, 13.468], [14.162, 1.651, 4.931], [2.241, 3.592, 10.148], [5.055, 0.948, 10.038], [14.102, 1.199, 12.104], [6.488, 6.569, 6.754], [5.616, 4.992, 10.322], [8.179, 9.187, 13.398], [4.508, 14.091, 8.239], [8.413, 9.742, 6.765], [2.398, 11.48, 7.213], [10.414, 10.973, 3.695], [5.773, 2.698, 13.486], [13.569, 13.269, 5.959], [9.506, 7.753, 7.351], [5.937, 4.51, 3.41], [13.286, 10.993, 5.715], [12.395, 4.429, 6.426], [1.826, 1.508, 5.534], [10.625, 12.469, 8.45], [3.05, 1.591, 11.067], [5.523, 10.453, 9.095], [11.787, 8.087, 6.804], [2.573, 5.523, 0.296], [4.744, 10.385, 5.424], [12.045, 14.419, 0.276], [11.07, 1.884, 14.386], [3.187, 7.65, 1.038], [1.749, 9.086, 14.427], [8.439, 3.255, 6.112], [9.761, 0.026, 8.566], [7.492, 8.591, 2.998], [11.861, 12.022, 10.468], [13.714, 14.281, 3.78], [13.963, 5.656, 9.468], [1.173, 13.31, 14.338], [8.822, 10.388, 2.122], [8.147, 7.043, 12.427], [11.461, 8.255, 10.617], [0.551, 13.645, 12.125], [0.85, 8.38, 10.488], [13.681, 10.473, 13.034], [8.238, 3.127, 8.436], [1.513, 10.623, 10.702]]}}, "structure_relaxed_by_dft": {"cubic_cell_side_angstrom": 14.501, "positions_angstrom": {"Ge": [[1.026, 5.33, 1.968], [13.279, 8.332, 11.827], [3.59, 11.386, 3.541], [0.875, 10.286, 5.592], [5.984, 13.521, 4.706], [6.472, 4.445, 5.685], [2.637, 2.86, 3.742], [4.805, 5.395, 8.101], [14.138, 8.146, 0.495]], "S": [[3.046, 7.644, 6.364], [8.63, 1.886, 11.28], [6.242, 6.488, 13.189], [9.563, 12.253, 4.962], [12.832, 3.936, 10.687], [3.2, 14.385, 0.016], [6.572, 11.348, 4.707], [3.904, 13.596, 3.874], [1.446, 10.838, 3.455], [14.282, 7.153, 2.452], [9.547, 14.12, 4.223]], "Se": [[1.6, 2.07, 1.717], [0.553, 11.799, 8.793], [12.5, 9.885, 0.48], [12.132, 0.659, 11.048], [13.251, 6.586, 13.404], [14.16, 3.416, 1.607], [5.702, 10.137, 12.377], [4.575, 3.465, 6.713], [7.804, 1.58, 13.271], [12.124, 9.862, 9.156], [6.417, 0.178, 6.721], [8.856, 6.91, 3.641], [5.963, 12.245, 0.782], [13.022, 0.99, 8.696], [2.245, 5.163, 3.994], [10.826, 4.67, 11.233], [9.963, 2.58, 1.713], [0.759, 0.855, 8.984], [2.945, 6.791, 8.556], [11.217, 4.466, 2.384], [7.552, 10.628, 8.545], [9.665, 12.996, 0.406], [7.594, 14.444, 3.157], [6.774, 4.868, 0.04], [4.966, 2.302, 3.331], [9.806, 10.745, 11.857], [4.538, 10.551, 1.503], [5.074, 8.696, 10.712], [9.544, 5.233, 9.369], [10.111, 6.362, 1.641], [12.077, 6.257, 5.189], [7.854, 0.261, 9.901], [3.32, 5.241, 11.041], [0.925, 7.91, 5.891], [14.356, 4.502, 7.512], [8.956, 12.773, 12.664], [4.789, 13.272, 13.508], [14.103, 1.653, 4.95], [1.848, 3.057, 9.883], [5.153, 1.286, 9.763], [14.037, 1.066, 12.245], [6.367, 6.577, 6.745], [5.471, 4.756, 10.277], [7.974, 9.364, 13.111], [5.028, 13.747, 8.405], [8.352, 9.574, 6.601], [2.203, 11.541, 7.13], [10.334, 10.706, 3.504], [5.892, 2.925, 13.511], [13.275, 13.163, 5.957], [9.401, 7.576, 7.258], [6.143, 4.331, 3.319], [13.045, 10.875, 5.613], [12.292, 4.275, 6.44], [1.815, 1.773, 5.724], [10.478, 12.489, 8.442], [3.22, 1.556, 11.021], [5.304, 9.986, 8.716], [11.713, 7.905, 6.784], [2.469, 5.501, 0.079], [4.722, 10.289, 5.32], [11.731, 14.105, 0.435], [11.159, 1.784, 14.328], [3.189, 7.617, 0.746], [1.669, 9.078, 14.159], [8.591, 3.394, 6.173], [9.885, 0.207, 8.594], [7.308, 8.376, 2.759], [11.83, 11.938, 10.369], [13.906, 14.129, 3.847], [13.785, 5.569, 9.526], [1.369, 13.122, 14.376], [8.707, 10.163, 1.944], [8.01, 7.263, 12.046], [11.242, 8.205, 10.549], [0.738, 13.5, 12.178], [0.687, 8.288, 10.376], [13.494, 10.504, 12.924], [8.332, 3.332, 8.494], [1.417, 10.517, 10.553]]}}, "run_times": ["melt and quench on a learned NEP in LAMMPS, and an anneal on PET-MAD-S 1.6, 6 runs (100 atoms): 1,075 to 1,105 s each on 4 vCPUs (AMD EPYC).", "r²SCAN+rVV10 relaxation in VASP, 6 runs (100 atoms): 767 to 5,186 s each on 16 vCPUs (AMD EPYC).", "r²SCAN response to a field in VASP, 4 runs (100 atoms): 1,126 to 3,431 s each on 16 vCPUs (AMD EPYC, Intel Xeon).", "r²SCAN+rVV10 force constants in VASP, 4 runs (100 atoms): 604 to 859 s each on 16 vCPUs (AMD EPYC, Intel Xeon).", "r²SCAN+rVV10 elastic constants in VASP, 6 runs (100 atoms): 1,054 to 2,179 s each on 16 vCPUs (AMD EPYC).", "HSE06 levels in VASP, 4 runs (100 atoms): 196 to 338 s each on 16 vCPUs (AMD EPYC, Intel Xeon).", "r²SCAN optical spectrum in VASP, 4 runs (100 atoms): 579 to 848 s each on 16 vCPUs (AMD EPYC)."]}